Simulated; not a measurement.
{"formula": "Ca2Ni3Pt", "space_group": "R-3m", "property": "relaxed structure and formation energy", "method": {"name": "r²SCAN", "program": "dft", "known_error": "On magnetic metals in our tests, it missed measured formation enthalpies by 0.08 eV per atom and volumes by 2% on average. Its competing phases and elements may have used any of our builds. Put on one zero, their energies agreed within 0.13 meV per atom in nine of ten, but about one magnetic run in fifty ended in another state."}, "notes": ["A learned potential took the relaxation's first steps, and DFT finished it. No distortion of lower symmetry was looked for, except any that an order of spins or orbitals brings, so the crystal may be unstable against one.", "The values with spin–orbit coupling rest on a further run, with no atom moved and the spins started along c. All the others leave it out.", "The hull is built from a list of measured and predicted phases of these elements, in the same method. Most of those were relaxed by a learned potential and then loosely by DFT, which in a few left the potential's cell as it was.", "In our tests the cohesive energies of 22 transition metals missed by 0.4 eV per atom on average, and a compound carries its elements' errors in proportion.", "The states at the Fermi level are averaged over about 0.1 eV.", "The formation energy is relative to fcc Ca, ferromagnetic fcc Ni and fcc Pt.", "Our list of phases has no other structure of this formula, so none was compared."], "caution": "Some of these results are doubtful; see the notes after them.", "values": {"formation_energy_eV_per_atom": -0.413, "energy_above_hull_meV_per_atom": 10, "cohesive_energy_eV_per_atom": 4.38, "band_gap_eV": 0.0, "states_at_fermi_level_per_eV_per_atom": 0.73, "unenhanced_sommerfeld_coefficient_mJ_per_K2_per_mol_of_atoms": 1.72, "density_g_per_cm3": 7.84, "volume_Å3_per_atom": 15.94, "magnetic_order": "ferromagnetic", "kind_of_order_is_decided_in_this_method": false, "net_moment_μB_per_formula_unit": 0.76, "formation_energy_with_spin_orbit_eV_per_atom": -0.408, "band_gap_with_spin_orbit_eV": 0.0, "dimensions_of_bonding": 3, "is_polar": false, "nearest_neighbours_Å": {"Ni–Ni": 2.54, "Ni–Pt": 2.6, "Ca–Pt": 2.98}, "neighbours": {"Ca": "3 Pt at 2.98 Å, 9 Ni (6 at 2.99 and 3 at 3.07 Å) and 4 Ca (3 at 3.13 and 1 at 3.18 Å)", "Ni": "4 Ni at 2.54 Å, 2 Pt at 2.60 Å and 6 Ca (4 at 2.99 and 2 at 3.07 Å) [icosahedron]", "Pt": "6 Ni at 2.60 Å and 6 Ca at 2.98 Å [icosahedron]"}, "lowest_mixture_of_other_formulas": [{"formula": "Ca3Ni8Pt", "space_group": "R-3m", "share_of_atoms": 0.667, "formation_energy_eV_per_atom": -0.255, "structure_is_from": "OQMD"}, {"formula": "Ca3Pt2", "space_group": "R-3", "share_of_atoms": 0.278, "formation_energy_eV_per_atom": -0.911, "structure_is_from": "the Materials Project"}, {"formula": "Ni", "share_of_atoms": 0.056}], "energy_above_that_mixture_meV_per_atom": 10}, "structure": {"cell": {"a": 5.074, "c": 12.868}, "sites": [["Ca", "6c", 0, 0, 0.3766], ["Ni", "9d", 0.5, 0, 0.5], ["Pt", "3a", 0, 0, 0]], "relaxed_in": "r²SCAN", "before_relaxation": {"source": "a calculated one from the Alexandria database", "space_group": "R-3m", "cell": {"a": 5.134, "c": 12.932}, "sites": [["Ca", "6c", 0, 0, 0.3761], ["Ni", "9d", 0.5, 0, 0.5], ["Pt", "3a", 0, 0, 0]]}}, "notes_on_the_results": {"notes": ["The relaxed crystal is itself among the listed phases, one from Alexandria.", "The magnetic order is undecided, since the lowest states are too close to rank with confidence. DFT often gives a metal weak moments that the real one lacks, so this one's may not be real.", "Its states at the Fermi level have no value with spin–orbit coupling, since the ground state and the further runs with it and without it don't all have the same net moment, which may or may not be the coupling's doing."]}, "run_times": {"relaxation_and_ground_state": ["The learned potential PET-OMat, first guess at the structure, which DFT may not use (6 atoms): 7 s on 4 vCPUs (AMD EPYC).", "r²SCAN single point, 11 runs: from 7 s (6 atoms, 1,024 k-points) to 49 s (12 atoms, 196 k-points, spin-polarised, light settings) on 4 vCPUs (AMD EPYC), summing to 3.4 min.", "r²SCAN single point, 3 runs (12 atoms, spin-polarised, light settings): from 30 s (196 k-points) to 51 s (216 k-points) on 16 vCPUs (AMD EPYC), summing to 1.9 min.", "r²SCAN relaxation, 2 runs (6 atoms): 9 s (1,024 k-points, 4 steps) and 10 s (432 k-points, spin-polarised, 5 steps) on 16 vCPUs (AMD EPYC).", "r²SCAN single point with band energies (6 atoms, 1,024 k-points, bands at 247 k-points, spin-polarised): 14 s on 16 vCPUs (AMD EPYC).", "r²SCAN single point with density of states, 2 runs (6 atoms, 6×6×6 k-mesh, 12×12×12 k-mesh for the density of states, spin-polarised): 12 s each on 16 vCPUs (AMD EPYC).", "r²SCAN+SOC single point with density of states (6 atoms, 6×6×6 k-mesh, 12×12×12 k-mesh for the density of states): 30 s on 16 vCPUs (AMD EPYC).", "Together these used 67 vCPU-minutes."]}}